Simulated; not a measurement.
{"formula": "Mg3In2Se6", "space_group": "R3", "property": "electric field gradients and quadrupole couplings", "method": {"name": "r²SCAN+rVV10", "program": "dft", "known_error": "In our tests on 74 crystals, 83 quadrupole couplings of various elements lay typically 10% from the measured ones, and within 25% four times in five, though small ones can be far off."}, "notes": ["The gradients are for atoms at rest. Vzz is the tensor's principal value of largest size. A coupling is the size of eQVzz/h, for the isotope's tabulated quadrupole moment Q (Stone, IAEA, INDC(NDS)-0833, 2021). A site's number counts its element's sites in the structure's order.", "Spin–orbit coupling is left out, which can move the gradients at and beside In. In our tests it moved some heavy elements' by next to nothing, and Bi's in Bi₂Se₃ by over half.", "The remaining notes are on the crystal's structure and ground state.", "The gap in r²SCAN+rVV10 is typically 20 to 30% too narrow, by our tests."], "structure": {"cell": {"a": 7.226, "c": 20.198}, "sites": [["Mg", "9b", 0.0021, 0.3171, 0], ["In", "3a", 0, 0, 0.1636], ["In", "3a", 0, 0, 0.4993], ["Se", "3a", 0, 0, 0.2941], ["Se", "3a", 0, 0, 0.6287], ["Se", "3a", 0, 0, 0.9525], ["Se", "9b", 0.0223, 0.3542, 0.4614]], "relaxed_in": "r²SCAN+rVV10", "starting_structure": "a calculated one, made by putting other elements into a structure from the Materials Project or the Crystallography Open Database and relaxing it with the learned potential PET-OMat"}, "values": {"sites": {"Mg": {"Vzz_1e21_V_per_m2": -1.19, "asymmetry": 0.19, "isotope": "25Mg", "quadrupole_coupling_size_MHz": 5.72, "highest_NQR_line_MHz": 1.7}, "In1": {"Vzz_1e21_V_per_m2": 4.19, "asymmetry": 0.0, "Vzz_axis": "along c (towards a neighbouring Se)", "isotope": "115In", "quadrupole_coupling_size_MHz": 78.1, "highest_NQR_line_MHz": 13.0}, "In2": {"Vzz_1e21_V_per_m2": 1.79, "asymmetry": 0.0, "Vzz_axis": "along c (towards a neighbouring Se)", "isotope": "115In", "quadrupole_coupling_size_MHz": 33.5, "highest_NQR_line_MHz": 5.58}, "Se1": {"Vzz_1e21_V_per_m2": 15.6, "asymmetry": 0.0}, "Se2": {"Vzz_1e21_V_per_m2": 16.2, "asymmetry": 0.0}, "Se3": {"Vzz_1e21_V_per_m2": -4.15, "asymmetry": 0.0}, "Se4": {"Vzz_1e21_V_per_m2": -21.9, "asymmetry": 0.6}}}, "ground_state": {"method": "r²SCAN+rVV10", "program": "dft", "energy_above_hull_meV_per_atom": 39, "magnetic_order": "none"}, "notes_on_the_results": {"notes": ["By Löwdin's projections, In1's p orbital along the axis of Vzz holds 0.53 electrons, and the two across it 0.53 each on average; In2's p orbital along the axis of Vzz holds 0.54 electrons, and the two across it 0.52 each on average. These counts move charge from anions to cations, so they compare only between sites with like neighbours, and to about 0.03 electron. In our tests an imbalance of under 0.2 electron followed the gradient poorly."]}, "run_times": {"this_property": ["r²SCAN+rVV10 single point with electric field gradients (11 atoms, 5×5×5 k-mesh): 38 s on 4 vCPUs (AMD EPYC).", "r²SCAN+rVV10 single point (11 atoms, 5×5×5 k-mesh): 47 s on 4 vCPUs (AMD EPYC).", "Together these used 5.7 vCPU-minutes."]}}